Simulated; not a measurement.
{"formula": "Zn(H2PO2)2", "space_group": "Pmma", "property": "electronic permittivity and Born charges", "method": {"name": "HSE06 perturbation theory, with the ions held, on the structure from r²SCAN+rVV10", "program": "dft", "known_error": "In our tests of HSE06 on 19 crystals without moments, the electronic permittivity was typically 2% from the measured one, and at worst 35% too low, but no tested crystal was molecular or hydrogen-bonded."}, "notes": ["The indices and the reflectance, at normal incidence, hold well below the gap and above the vibrations, and the polarisability is by Clausius and Mossotti's relation. A single permittivity is a mean over directions, and the single index and the reflectance follow from the mean electronic permittivity. The principal indices are listed lowest first, and the birefringence is their spread.", "Tensors have x along a and y in the plane of a and b, and a Born tensor is that of the atom at its site's listed position, with a row for each direction of the field. An element's sites are numbered in the structure's order.", "The structure's stability wasn't tested in HSE06.", "The remaining notes are on the crystal's structure and ground state.", "The gap in r²SCAN+rVV10 is typically 20 to 30% too narrow, by our tests."], "structure": {"cell": {"a": 6.372, "b": 5.358, "c": 7.234}, "sites": [["Zn", "2a", 0, 0, 0], ["H", "4j", 0.0736, 0.5, 0.2624], ["H", "4k", 0.25, 0.2074, 0.5], ["P", "2e", 0.25, 0, 0.6196], ["P", "2f", 0.25, 0.5, 0.1456], ["O", "4i", 0.0461, 0, 0.7271], ["O", "4k", 0.25, 0.2612, 0.0318]], "relaxed_in": "r²SCAN+rVV10", "starting_structure": "a calculated one from the Materials Project"}, "values": {"electronic_permittivity": 2.6, "refractive_index": 1.61, "principal_refractive_indices": [1.608, 1.608, 1.617], "birefringence": 0.009, "reflectance_below_the_gap": 0.055, "electronic_polarisability_Å3_per_formula_unit": 10.2, "electronic_permittivity_tensor": [[2.59, 0, 0], [0, 2.59, 0], [0, 0, 2.61]], "born_charges_e": [{"site": "Zn", "mean": 2.45, "tensor": [[2.45, 0, -0.32], [0, 2.45, 0], [0.23, 0, 2.44]]}, {"site": "H1", "mean": -0.2, "tensor": [[-0.2, 0, 0.04], [0, -0.17, 0], [0.07, 0, -0.23]]}, {"site": "H2", "mean": -0.26, "tensor": [[-0.21, 0, 0], [0, -0.31, 0.07], [0, 0.11, -0.26]]}, {"site": "P1", "mean": 2.46, "tensor": [[3.24, 0, 0], [0, 1.47, 0], [0, 0, 2.65]]}, {"site": "P2", "mean": 2.41, "tensor": [[1.61, 0, 0], [0, 3.51, 0], [0, 0, 2.13]]}, {"site": "O1", "mean": -1.56, "tensor": [[-1.85, 0, 0.57], [0, -0.92, 0], [0.53, 0, -1.9]]}, {"site": "O2", "mean": -1.65, "tensor": [[-1.39, 0, 0], [0, -2.31, -0.7], [0, -0.57, -1.23]]}]}, "ground_state": {"method": "r²SCAN+rVV10", "program": "dft", "energy_above_hull_meV_per_atom": 47, "magnetic_order": "none"}, "notes_on_the_results": {"notes": ["Light that passes straight through the layers has indices of 1.608 and 1.608, which differ by 0.000."]}, "run_times": {"this_property": ["HSE06 single point (22 atoms, 12 k-points): 12 s on 16 vCPUs (AMD EPYC).", "HSE06 DFPT permittivity and Born charges with their ground state (22 atoms, 12 k-points, further k-points of its own for the field's response): 45 s on 16 vCPUs (AMD EPYC).", "Together these used 15 vCPU-minutes."]}}